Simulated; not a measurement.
{"material": "A free film of monoclinic (P2₁/c) HfO2 with (001) faces, 6 layers of cations thick, in a 2×1 cell, at its crystal's own lattice, bare, doped with 1 × (1 Ba for Hf and 1 O vacancy) in the cell", "series": ["A free film of HfO2, 6 layers of cations thick, with 4 in each, at its crystal's own lattice, doped with 1 × (1 Ba for Hf and 1 O vacancy) in the cell. What changes is the phase and its face.", "A free film of monoclinic (P2₁/c) HfO2 with (001) faces, 6 layers of cations thick, in a 2×1 cell, at its crystal's own lattice, bare, doped with 1 × (a dopant's neutral group) in the cell. What changes is the dopant.", "A free film of a compound in the phase monoclinic (P2₁/c) with (001) faces, 6 layers of cations thick, in a 2×1 cell, at its crystal's own lattice, bare, doped with 1 × (1 Ba for the host's cation and 1 O vacancy) in the cell. What changes is the compound."], "method": "Plane-wave PAW DFT in VASP 6.6.1, with static nuclei and a 600 eV cutoff, on a neutral periodic film of Hf23BaO47 with 14 Å of vacuum and a dipole correction. It was cut from the crystal's r²SCAN+rVV10 structure (indexed on a cell of 5.087, 5.183 and 5.249 Å at 90.0°, 99.3° and 90.0°), with a face of 10.174 × 5.183 Å at 90.0°. Energies are on a 1×2 k-mesh that is shifted off Γ. Levels are on a 1×2 one with Γ, which can miss a band's edge, and so are HSE06's energies, as differences from r²SCAN+rVV10's. One-shot HSE06 is HSE06's energy and levels on r²SCAN+rVV10's orbitals, without self-consistency. There is no vibrational energy, substrate or electrode. The cell has 24 cation sites, 4 in each layer, so the dopants aren't dilute. At each depth the learned potential PET-MAD, with an electrostatic term of ours, searched their sites and surroundings, from the undoped film's r²SCAN+rVV10 structure. The dopants stay in the named layers of cations, or for an anion beside them, and anything that only balances their charge may lie about a layer further. The middle is only 2 layers under a face's, so it isn't the bulk. It is both central layers, which dopants may share, so the sign of the vacuum's step there can depend on which the search took. r²SCAN+rVV10 relaxed the lowest few, with every atom free and steps from PET-MAD, and the other functionals' values are single points on the lowest that keeps the phase, or failing that the lowest. For the solution energy the undoped film takes up 1 cation of rock-salt BaO and gives off 1 cation of monoclinic HfO2. By our own mark, a doped film keeps its phase if the bonds of the half of its cations that lie furthest from the dopants are, as vectors, within 0.16 Å of the undoped film's on average.", "known_errors": ["r²SCAN+rVV10's segregation energies, against 4 estimated from annealed surfaces (Y in ZrO2 and Al2O3, Ca in MgO and Mg in Al2O3): 143% off on average (our mark is 50%), and 3 are too large in size; 4 of 4 have the right sign. This missed our marks. Their trends across dopants, and the solution energies, are unchecked.", "The crystals' ionisation energies in HSE06, one-shot or self-consistent, against 9 from photoemission on oxides and GaN: 7% off on average (our mark is 10%), and 3 are too large in size; the changes between them are 71% off (mark 50%), and 24 of 27 go the right way. This missed our marks.", "A search with twice the effort, from another seed, found a lower form, by over 0.05 eV a cell, in 3 of 35 of the dopants' depths that keep their phase. The largest gain was 1.05 eV a cell, or 70% of their mean solution energy.", "In PBEsol, Quantum ESPRESSO's energies for each area differ from VASP's by 1.1% on average, in 82 of our bare films.", "On average over the 348 of our bare HfO2 films that had both, one-shot HSE06 differs from self-consistent HSE06 by 0.3% in the energy for each area, +0.05 eV (+0.6%) in the ionisation energy and +0.13 eV (+2.5%) in the gap.", "Another code, our DFT code, with its own PAW files, puts the polar, antipolar and tetragonal crystals' r²SCAN+rVV10 energies over the monoclinic's within 2.1 meV per cation of VASP's, and within 3.5%.", "A dopant's own empty level may be further off. One-shot gaps are wider than self-consistent ones by 10% in TiO2, 32% in CeO2, and within 5% of them in our other compounds that had both.", "A doped film often has several nearly tied forms, and which is lowest can change the vacuum's step by 1 eV, or as much as its whole size."], "doubts": ["Some of these results are doubtful; see the notes after them."], "thickness_at_the_crystal's_density_nm": 1.55, "segregation_energy_eV_per_Ba": {"about": "The film's energy with the dopants there, over that with them in its middle.", "in the top layer": {"r²SCAN+rVV10": -4.175, "r²SCAN": -4.048, "PBEsol": -3.864, "LDA": -4.211, "one-shot HSE06": -3.961, "methods_agree_on_the_sign": "yes"}, "in the second layer": {"r²SCAN+rVV10": -1.584, "r²SCAN": -1.555, "PBEsol": -1.63, "LDA": -1.75, "one-shot HSE06": -1.634, "methods_agree_on_the_sign": "yes"}}, "about_the_edges": "Against the vacuum beside each face. The film's own edges are its last filled and first empty levels, wherever in the film they lie.", "the_undoped_film's_own_edges_eV": {"r²SCAN+rVV10": {"top": {"ionisation_energy": 7.4, "electron_affinity": 3.22}, "bottom": {"ionisation_energy": 7.4, "electron_affinity": 3.22}, "gap": 4.18}, "one-shot HSE06": {"top": {"ionisation_energy": 8.17, "electron_affinity": 2.78}, "bottom": {"ionisation_energy": 8.17, "electron_affinity": 2.78}, "gap": 5.39}}, "about_the_sites": "Coordinations are Hoppe's effective ones, with their weighted bond lengths, and charges are Bader's. A vacancy's place is the undoped film's O site that is left over when the others are paired with the doped film's anions. Those often move so that two or more sites share the vacancy, and another of them, a few Å away, could then as well have been given.", "with_the_dopants": {"in the top layer": {"search": "PET-MAD relaxed 582 starts, of which 0 left the phase, and r²SCAN+rVV10 relaxed 1. Of PET-MAD's starts, 10 came from the forms that like dopants or hosts take.", "r²SCAN+rVV10_change_in_the_bonds_far_from_them_A": 0.02, "that_change_in_each_layer_from_the_top_A": [0.73, 0.18, 0.07, 0.03, 0.02, 0.01], "solution_energy_eV_per_Ba": {"r²SCAN+rVV10": -1.876, "r²SCAN": -1.744, "PBEsol": -1.797, "LDA": -2.161, "one-shot HSE06": -1.686, "methods_agree_on_the_sign": "yes"}, "change_from_the_undoped_film_in_the_top's_vacuum_over_the_bottom's_eV": {"PBEsol": -1.78, "LDA": -1.78}, "the_film's_own_edges_eV": {"r²SCAN+rVV10": {"top": {"ionisation_energy": 5.55, "electron_affinity": 2.02}, "bottom": {"ionisation_energy": 7.4, "electron_affinity": 3.86}, "gap": 3.53}, "one-shot HSE06": {"top": {"ionisation_energy": 6.32, "electron_affinity": 1.82}, "bottom": {"ionisation_energy": 8.17, "electron_affinity": 3.66}, "gap": 4.5}}, "r²SCAN+rVV10_sites": [{"what": "Ba", "depth_under_the_top_layer_A": -0.53, "coordination": 4.0, "bond_A": 2.587, "bader_charge_e": 1.6}, {"what": "O vacancy", "depth_under_the_top_layer_A": -1.05, "distances_to_those_before_A": [2.5]}]}, "in the second layer": {"search": "PET-MAD relaxed 618 starts, of which 1 left the phase, and r²SCAN+rVV10 relaxed 6. Of PET-MAD's starts, 26 came from the forms that like dopants or hosts take. The others ended +0.16, +0.57, +0.94, +1.01 and +1.18 eV from this one.", "r²SCAN+rVV10_change_in_the_bonds_far_from_them_A": 0.02, "that_change_in_each_layer_from_the_top_A": [0.83, 0.6, 0.13, 0.04, 0.02, 0.01], "solution_energy_eV_per_Ba": {"r²SCAN+rVV10": 0.716, "r²SCAN": 0.749, "PBEsol": 0.437, "LDA": 0.3, "one-shot HSE06": 0.641, "methods_agree_on_the_sign": "yes"}, "change_from_the_undoped_film_in_the_top's_vacuum_over_the_bottom's_eV": {"r²SCAN+rVV10": 0.1, "r²SCAN": 0.1, "PBEsol": 0.08, "LDA": 0.08}, "the_film's_own_edges_eV": {"r²SCAN+rVV10": {"top": {"ionisation_energy": 7.51, "electron_affinity": 3.32}, "bottom": {"ionisation_energy": 7.4, "electron_affinity": 3.22}, "gap": 4.18}, "one-shot HSE06": {"top": {"ionisation_energy": 8.27, "electron_affinity": 2.88}, "bottom": {"ionisation_energy": 8.17, "electron_affinity": 2.78}, "gap": 5.39}}, "r²SCAN+rVV10_sites": [{"what": "Ba", "depth_under_the_top_layer_A": 2.28, "coordination": 7.2, "bond_A": 2.627, "bader_charge_e": 1.58}, {"what": "O vacancy", "depth_under_the_top_layer_A": 2.06, "distances_to_those_before_A": [1.51]}]}, "in the middle": {"search": "PET-MAD relaxed 667 starts, of which 148 left the phase, and r²SCAN+rVV10 relaxed 3. Of PET-MAD's starts, 17 came from the forms that like dopants or hosts take. The others ended +0.00 and +0.12 eV from this one.", "r²SCAN+rVV10_change_in_the_bonds_far_from_them_A": 0.05, "that_change_in_each_layer_from_the_top_A": [0.06, 0.13, 0.5, 0.31, 0.08, 0.03], "solution_energy_eV_per_Ba": {"r²SCAN+rVV10": 2.299, "r²SCAN": 2.304, "PBEsol": 2.067, "LDA": 2.05, "one-shot HSE06": 2.275, "methods_agree_on_the_sign": "yes"}, "the_film's_own_edges_eV": {"r²SCAN+rVV10": {"top": {"ionisation_energy": 7.39, "electron_affinity": 3.31}, "bottom": {"ionisation_energy": 7.28, "electron_affinity": 3.2}, "gap": 4.08}, "one-shot HSE06": {"top": {"ionisation_energy": 8.16, "electron_affinity": 2.87}, "bottom": {"ionisation_energy": 8.05, "electron_affinity": 2.76}, "gap": 5.29}}, "r²SCAN+rVV10_sites": [{"what": "Ba", "depth_under_the_top_layer_A": 5.35, "coordination": 7.2, "bond_A": 2.601, "bader_charge_e": 1.54}, {"what": "O vacancy", "depth_under_the_top_layer_A": 5.86, "distances_to_those_before_A": [1.58]}]}}, "r²SCAN+rVV10_structure_with_the_dopants_in_the_top_layer": {"cell_A": [[10.174, 0.0, 0.0], [0.0, 5.183, 0.0], [0.0, 0.0, 29.2]], "fractional_positions": {"O": "0.7073 0.6895 0.7609; 0.6081 0.1586 0.7498; 0.9542 0.1947 0.7447; 0.4104 0.5901 0.7188; 0.9132 0.7124 0.6991; 0.2146 0.2474 0.6828; 0.7408 0.2682 0.6769; 0.1802 0.7452 0.6760; 0.6813 0.7793 0.6712; 0.4960 0.3056 0.6568; 0.9903 0.3202 0.6463; 0.4502 0.8238 0.6193; 0.9540 0.8309 0.6126; 0.2730 0.2593 0.5954; 0.7702 0.2693 0.5891; 0.2236 0.7431 0.5860; 0.7220 0.7561 0.5823; 0.5390 0.1831 0.5626; 0.0497 0.1671 0.5606; 0.4934 0.6795 0.5266; 0.9929 0.6696 0.5258; 0.3139 0.2439 0.5049; 0.8143 0.2455 0.5017; 0.2655 0.7593 0.4956; 0.7668 0.7584 0.4935; 0.5841 0.3277 0.4726; 0.0881 0.3334 0.4724; 0.0359 0.8324 0.4364; 0.5364 0.8267 0.4362; 0.3543 0.2628 0.4154; 0.8547 0.2636 0.4139; 0.3081 0.7492 0.4043; 0.8091 0.7506 0.4031; 0.1263 0.1812 0.3843; 0.6251 0.1824 0.3839; 0.0788 0.6787 0.3452; 0.5792 0.6804 0.3450; 0.3882 0.2360 0.3275; 0.8885 0.2356 0.3267; 0.3520 0.7502 0.3104; 0.8523 0.7497 0.3095; 0.1554 0.3015 0.2963; 0.6556 0.3026 0.2958; 0.1231 0.8075 0.2514; 0.6219 0.8086 0.2512; 0.3962 0.2957 0.2396; 0.8967 0.2952 0.2391", "Ba": "0.3626 0.0361 0.7412", "Hf": "0.7869 0.9868 0.7284; 0.6021 0.4892 0.7169; 0.0504 0.4462 0.7054; 0.3336 0.5325 0.6463; 0.8279 0.5622 0.6359; 0.1237 0.0278 0.6272; 0.6162 0.0583 0.6249; 0.3756 0.9584 0.5531; 0.8806 0.9651 0.5495; 0.1611 0.4597 0.5376; 0.6604 0.4630 0.5350; 0.4184 0.5461 0.4622; 0.9213 0.5441 0.4610; 0.2031 0.0469 0.4480; 0.7031 0.0464 0.4466; 0.4634 0.9582 0.3717; 0.9645 0.9603 0.3712; 0.2435 0.4599 0.3584; 0.7439 0.4604 0.3577; 0.5073 0.5374 0.2790; 0.0076 0.5361 0.2788; 0.2763 0.0490 0.2708; 0.7763 0.0493 0.2702"}}, "notes_on_the_results": {"doubts": ["With the host's own atoms put back, the film with the dopants in the top layer relaxes in PET-MAD to 0.61 eV over the undoped film, so its values probably include a lasting rearrangement of the host.", "With the host's own atoms put back, the film with the dopants in the second layer relaxes in PET-MAD to 0.92 eV over the undoped film, so its values probably include a lasting rearrangement of the host."]}, "run_times": ["a crystal's r²SCAN+rVV10 relaxation in VASP, with steps from PET-MAD (12 atoms): 473 s on 16 vCPUs (AMD EPYC).", "a search of the faces with the learned potential PET-MAD, 4 runs (36 to 72 atoms): 132 to 349 s each on 16 vCPUs (AMD EPYC, Intel Xeon).", "a film's r²SCAN+rVV10 relaxation in VASP, with steps from PET-MAD, 14 runs (36 to 72 atoms): 607 to 1,680 s each on 16 vCPUs (AMD EPYC, Intel Xeon).", "a search of the dopants' sites with the learned potential PET-MAD, 12 runs (71 atoms): 244 to 1,432 s each on 32 vCPUs (AMD EPYC, Intel Xeon).", "a search of the dopants' sites with the learned potential PET-MAD, 15 runs (71 atoms): 19 to 170 s each on 8 vCPUs (AMD EPYC, Intel Xeon).", "a film's single points in VASP, in r²SCAN+rVV10, r²SCAN, PBEsol and the LDA, with Bader's charges by critic2, 4 runs (71 to 72 atoms): 1,451 to 1,913 s each on 16 vCPUs (AMD EPYC, Intel Xeon).", "a film's one-shot HSE06 single point in VASP, after one in r²SCAN+rVV10, 4 runs (71 to 72 atoms): 801 to 956 s each on 16 vCPUs (AMD EPYC, Intel Xeon).", "a crystal's single points in VASP, in r²SCAN+rVV10, r²SCAN, PBEsol and the LDA, with Bader's charges by critic2, 2 runs (2 to 24 atoms): 71 to 471 s each on 8 vCPUs (AMD EPYC).", "a crystal's one-shot HSE06 single point in VASP, after one in r²SCAN+rVV10 (24 atoms): 163 s on 16 vCPUs (AMD EPYC).", "a crystal's r²SCAN+rVV10 relaxation in VASP, with steps from PET-MAD (2 atoms): 98 s on 8 vCPUs (AMD EPYC).", "a crystal's one-shot HSE06 single point in VASP, after one in r²SCAN+rVV10, 2 runs (2 to 12 atoms): 39 to 135 s each on 8 vCPUs (AMD EPYC).", "a crystal's single points in VASP, in r²SCAN+rVV10, r²SCAN, PBEsol and the LDA, with Bader's charges by critic2 (12 atoms): 176 s on 16 vCPUs (AMD EPYC)."]}